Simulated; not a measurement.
{"material": "amorphous Si₅₈Al₂₄Sr₁₁B₇ oxide", "nominal_atomic_percent": {"Al": 8.78, "B": 2.56, "O": 63.44, "Si": 21.21, "Sr": 4.02}, "how_its_cells_were_made": "The learned potential PET-MAD-S 1.6 cooled 6 melts of about 99 atoms (starting temperature 4100 to 4400 K) at 110 to 120 K/ps, with its pressure corrected to DFT's, to 45% of their starting temperature, and then to 300 K in a few ps. VASP, in r²SCAN+rVV10 without spin, then relaxed each glass's atoms and volume at 0 K. Springs kept the hot anions from pairing. So fast a quench leaves more disorder than a real glass has, and the composition may really crystallise or unmix.", "cell": "Number 1 of 6. One cell's values scatter about the glass's.", "atoms_in_the_cell": {"Al": 9, "B": 3, "O": 64, "Si": 21, "Sr": 4}, "structure": {"method": "A learned potential's quench, last relaxed in r²SCAN+rVV10 by our DFT code.", "cubic_cell_side_angstrom": 11.287, "positions_angstrom": {"Al": [[5.03, 4.23, 3.29], [6.78, 4.31, 5.67], [0.98, 8.87, 8.5], [6.81, 9.33, 4.55], [2.39, 7.66, 1.27], [9.64, 4.56, 10.43], [5.1, 0.81, 11.26], [7.01, 2.46, 1.87], [8.85, 5.47, 7.75]], "B": [[2.45, 1.54, 0.21], [5.72, 5.87, 10.25], [1.85, 8.34, 6.14]], "O": [[5.9, 0.5, 7.43], [10.84, 7.98, 8.07], [9.14, 9.37, 10.17], [5.37, 3.26, 5.88], [9.92, 8.63, 5.63], [8.32, 3.57, 2.04], [5.53, 6.77, 11.25], [0.94, 6.73, 1.9], [3.16, 8.2, 5.71], [1.04, 10.07, 9.75], [2.15, 7.57, 8.88], [6.42, 10.23, 3.13], [5.32, 9.81, 5.38], [1.94, 9.28, 0.8], [1.24, 2.47, 8.44], [6.54, 6.95, 2.24], [0.91, 7.32, 5.8], [0.33, 6.54, 10.6], [2.85, 6.7, 11.15], [5.33, 6.32, 9.02], [5.78, 2.68, 3.06], [8.77, 5.9, 3.26], [6.0, 10.8, 0.64], [6.36, 5.22, 4.19], [7.75, 0.15, 9.36], [8.04, 10.41, 5.19], [4.33, 5.41, 6.77], [3.43, 1.19, 7.6], [8.34, 9.75, 1.4], [3.63, 1.22, 0.75], [8.05, 3.24, 5.27], [6.18, 4.62, 10.44], [3.97, 7.62, 2.0], [1.36, 0.68, 0.34], [6.62, 2.5, 8.91], [8.98, 5.76, 9.42], [6.23, 2.26, 0.21], [10.77, 10.42, 0.65], [5.44, 7.74, 6.9], [2.65, 3.4, 6.47], [6.62, 9.01, 9.31], [2.27, 2.73, 10.85], [8.47, 3.29, 10.69], [10.06, 7.93, 0.94], [11.12, 3.65, 10.37], [9.11, 3.77, 7.64], [4.1, 9.86, 7.7], [1.49, 9.38, 6.9], [7.8, 0.91, 2.09], [8.21, 1.41, 7.01], [8.59, 9.7, 7.64], [3.62, 4.45, 4.35], [7.29, 7.68, 4.62], [1.95, 4.88, 9.35], [10.4, 11.11, 6.27], [9.94, 5.36, 0.9], [11.2, 0.74, 3.84], [10.76, 4.06, 3.0], [4.75, 5.07, 1.83], [10.46, 2.36, 5.82], [4.6, 0.15, 9.72], [9.86, 6.13, 6.48], [1.37, 1.13, 6.07], [6.99, 5.5, 7.03]], "Si": [[3.97, 4.09, 5.9], [11.18, 0.94, 5.39], [7.12, 10.73, 1.79], [1.02, 10.38, 0.04], [11.01, 6.66, 0.8], [9.24, 9.99, 6.19], [7.29, 6.49, 3.58], [1.28, 3.44, 9.75], [4.46, 8.93, 6.38], [10.67, 7.53, 6.55], [6.93, 3.21, 10.33], [1.84, 6.4, 9.94], [9.54, 9.36, 0.43], [7.19, 1.13, 8.23], [9.43, 4.67, 2.4], [5.54, 6.25, 7.43], [9.05, 2.72, 6.46], [4.48, 0.11, 8.13], [5.12, 6.59, 1.54], [7.96, 9.78, 9.12], [2.11, 2.01, 7.17]], "Sr": [[10.43, 1.52, 1.86], [1.11, 5.32, 4.17], [4.49, 8.77, 10.1], [6.37, 1.01, 4.89]]}}, "density": {"method": "The volume that VASP's r²SCAN+rVV10 gave after the learned potential's quench.", "known_error": "It was 4% from the measured density (root mean square) in 45 oxide glasses and dense films.", "g_per_cm3": 2.59}, "thermal_conductivity": {"method": "Calculated by the harmonic theory of Allen and Feldman, in r²SCAN+rVV10 without spin, by our plane-wave PAW DFT code. That relaxed the cell's atoms again at its volume, to 0.003 eV/Å, and found its force constants by perturbation theory, at 500 eV and Γ. They were interpolated to 4×4×4 wavevectors, with the long-ranged forces of the Born charges. A mode's diffusivity sums its couplings to the others by the heat flux, and we gave that sum's delta function a Gaussian's standard deviation of 1.4 meV, which is four spacings of the lower half of the modes. The modes have Bose–Einstein statistics, and the structure is frozen at every temperature. Anharmonicity, the long free paths of sound waves, any electrons' heat and a film's interfaces are left out.", "known_error": "It usually reads low, and it failed its check on films. For about 55 bulk oxide glasses at room temperature, it gave a median 0.8 of the measured value, and 0.65 to 1.1 for eight in ten. About a quarter of those were measured as diffusivities, which we multiplied by our own heat capacities. For 19 oxide and nitride films the median was 0.8 too, but that range was 0.5 to 1.6, and it predicted the changes between one laboratory's films no better than assuming none. In–Zn and In–Ga–Zn oxides read 0.45 to 0.75, and no oxide of Hf or Zr could be checked. Other temperatures are nearly unchecked, and the cold values can be much lower still, as Si₃N₄'s was at 100 K.", "at_300_k_w_per_m_k": 0.798, "along_x_y_and_z_at_300_k_w_per_m_k": [0.839, 0.894, 0.659], "by_temperature_w_per_m_k": {"100 K": 0.402, "150 K": 0.557, "200 K": 0.664, "250 K": 0.741, "300 K": 0.798, "400 K": 0.875, "500 K": 0.922, "600 K": 0.953}}, "dielectric_response": {"method": "Perturbation theory in r²SCAN+rVV10 by our DFT code, on a shifted 2×2×2 mesh, with the ions' part from the harmonic modes at Γ. One soft mode can dominate that part in a cell.", "known_error": "These weren't themselves checked against measurements. In 356 oxide cells both constants were a median 2% above those of a method in VASP, whose static constant erred by about 25% against measured oxides. That one was 1.6 to 1.8 times too high for five of nine films with much La or Zr, and only 0.4 to 0.6 of the four highest measured constants, those of Nb₂O₅, SrTa₂O₆, LaLuO₃ and a bismuth borate.", "electronic_dielectric_constant": 2.33, "static_dielectric_constant": 5.72, "mean_born_charges_e": {"Al": 2.59, "B": 2.22, "O": -1.66, "Si": 3.16, "Sr": 2.45}}, "run_times": ["r²SCAN+rVV10 relaxation, perturbation theory with a field and Allen–Feldman sums in our DFT code (101 atoms): 503 s on 16 vCPUs (AMD EPYC)."]}